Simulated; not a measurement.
{"formula": "KNaIrCl6", "space_group": "P-31c", "property": "band gap", "method": {"name": "HSE06, without phonons or spin–orbit coupling", "program": "The DFT code (and the DFT code for the ground state's spin–orbit coupling)", "known_error": "In our one test on a magnet of a 4d or 5d metal HSE06's gap was about 2 eV wider than the measured one, and in 44 magnetic insulators of 3d metals it missed by 0.7 eV on average."}, "notes": ["Whether the gap is direct is judged in the zone of the magnetic cell, which is twice as large as the crystal's primitive cell and folds its bands.", "HSE06 with spin–orbit coupling isn't set up here for magnets.", "Spin–orbit coupling, which is left out, may change this gap.", "An atomic sphere holds only a third to three quarters of a 4d or 5d ion's spin.", "The remaining notes are on the crystal's structure and ground state.", "The ground state's two gaps alone don't show whether spin–orbit coupling has inverted the bands.", "The magnetic orders were compared without spin–orbit coupling, which is strong on Ir, and can change which is lowest.", "r²SCAN+rVV10 can choose the wrong magnetic order, or give one to a crystal that really has none."], "caution": "The crystal's structure or ground state is in some doubt; see the notes after the results.", "structure": {"cell": {"a": 6.801, "c": 12.285}, "sites": [["K", "2b", 0, 0, 0], ["Na", "2c", "1/3", "2/3", 0.25], ["Ir", "2d", "2/3", "1/3", 0.25], ["Cl", "12i", 0.0489, 0.3916, 0.6408]], "relaxed_in": "r²SCAN+rVV10", "starting_structure": "a calculated one from the Alexandria database"}, "values": {"band_gap_eV": 1.38, "gap_type": "indirect", "least_direct_gap_eV": 1.41, "band_gap_with_spin_orbit_eV": null, "sizes_of_the_largest_moments_within_atomic_spheres_μB": {"Ir": 0.61}}, "ground_state": {"method": "r²SCAN+rVV10", "program": "The DFT code, and the DFT code for spin–orbit coupling, in r²SCAN's locally collinear form", "energy_above_hull_meV_per_atom": 63, "band_gap_eV": 0.25, "band_gap_with_spin_orbit_eV": 0.5, "magnetic_order": "antiferromagnetic", "kind_of_order_is_decided_in_this_method": false}, "notes_on_the_results": {"notes": ["The remaining notes are on the crystal's structure and ground state.", "The magnetic order is undecided, since the lowest states are too close to rank with confidence.", "The gap depends on the order: in r²SCAN+rVV10 and on the same k-points, another state, with a net moment of 1.0 μB per formula unit, has no gap.", "Spin–orbit coupling takes the ground state's largest spin moment from 0.55 to 0.07 μB.", "The two runs' gaps are 0.50 eV with the coupling and 0.26 eV without it. The gap with the coupling is given as it stands, so its difference from the ground state's own gap includes the change of PAW data.", "With spin–orbit coupling, Ir's spin density can point many ways within each atom, and r²SCAN has no unique form for that. The run with it takes the locally collinear form, which follows the spin's direction at each point. The gap and Ir's spin can depend strongly on that choice, and on the code. The projected form, which is the DFT code's default and takes only the spin along one axis, tends to give narrower gaps, and the multicollinear form wider ones. None is known to be the most accurate."]}, "run_times": {"this_property": ["HSE06 single point with band energies, 3 runs (36 atoms, 9 k-points, spin-polarised): from 2.7 min (bands at 8 k-points) to 5.5 min (bands at 17 k-points) on 32 vCPUs (Intel Xeon), summing to 13 min."]}}